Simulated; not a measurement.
{"formula": "Y6Fe2Zn", "space_group": "Immm", "property": "Bader charges", "method": {"name": "r²SCAN, with Bader's analysis of the density", "program": "our DFT code", "known_error": "In our tests on over 100 crystals, our DFT code's and VASP's mean charges of an element differed by 0.01 e in the median, and by about 0.3 e at most, in perchlorates, where our DFT code's match a calculation with all the electrons."}, "notes": ["Sites are numbered by element in the order of the structure's list, and are given only where an element's atoms differ by 0.05 e or more.", "A Bader charge is not an oxidation state: in a salt it's usually smaller, and in an alloy it also counts how the atoms share the space.", "Our own script averages the atoms' charges, and gives any maximum of the density on a bond between two like atoms of a non-metal or metalloid to those atoms.", "Electrons between the atoms, as in an electride, count as an atom's unless the density has a maximum there.", "The remaining notes are on the crystal's structure and ground state.", "r²SCAN puts the magnetic metals Cr, Fe and Co too low in energy beside many of their compounds, so one that has been made can seem unstable, most of all where that element is among its competing phases.", "r²SCAN can give a metal moments that are too large, or that the real one lacks, and can choose the wrong order."], "caution": "The crystal's structure or ground state is in some doubt; see the notes after the results.", "values": {"mean_charges_e": {"Y": 1.01, "Fe": -1.92, "Zn": -2.22}, "charges_of_unlike_sites_e": {"Y1": 0.78, "Y2": 1.08, "Y3": 1.16, "Fe1": -1.87, "Fe2": -1.96, "Zn1": -2.27, "Zn2": -2.17}, "mean_basin_volumes_Å3": {"Y": 22.4, "Fe": 28.6, "Zn": 38.1}}, "structure": {"cell": {"a": 9.58, "b": 9.543, "c": 10.047}, "sites": [["Y", "8l", 0, 0.303, 0.2379], ["Y", "8m", 0.202, 0, 0.1821], ["Y", "8n", 0.2751, 0.3187, 0], ["Fe", "4g", 0, 0.1217, 0], ["Fe", "4i", 0, 0, 0.3908], ["Zn", "2b", 0, 0.5, 0.5], ["Zn", "2d", 0.5, 0, 0.5]], "relaxed_in": "r²SCAN", "starting_structure": "a calculated one from the Alexandria database"}, "ground_state": {"method": "r²SCAN", "program": "our DFT code", "energy_above_hull_meV_per_atom": 69, "magnetic_order": "antiferromagnetic", "kind_of_order_is_decided_in_this_method": false}, "notes_on_the_results": {"notes": ["The remaining notes are on the crystal's structure and ground state.", "The magnetic order is undecided, since the lowest states are too close to rank with confidence.", "Against the structure on which the magnetic orders were first compared, the lowest one's relaxation strains the crystal by up to 1.1%."]}, "run_times": {"this_property": ["Our DFT code, r²SCAN single point with Bader charges (36 atoms, 96 k-points, spin-polarised): 5.2 min on 16 vCPUs (AMD EPYC)."]}}